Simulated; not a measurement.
{"formula": "Pr2Cu2Cd", "space_group": "C2/m", "property": "electric field gradients and quadrupole couplings", "method": {"name": "r²SCAN", "program": "our DFT code", "known_error": "In our tests on 74 crystals, 83 quadrupole couplings of various elements lay typically 10% from the measured ones, and within 25% four times in five, though small ones can be far off."}, "notes": ["The gradients are for atoms at rest. Vzz is the tensor's principal value of largest size. A coupling is the size of eQVzz/h, for the isotope's tabulated quadrupole moment Q (Stone, IAEA, INDC(NDS)-0833, 2021). A site's number counts its element's sites in the structure's order.", "In our tests on five metals of lanthanides with 4f in the core, each relaxed in both codes, our DFT code's and VASP's gradients at atoms other than the lanthanide and Pt differed by up to a quarter, and small ones and their asymmetries by more.", "Any hyperfine field from the 4f moments of Pr is left out.", "The remaining notes are on the crystal's structure and ground state.", "Pr is calculated as trivalent, with its 4f electrons held in the core, so their moment and levels are left out. Its PAW file is pslibrary's, regenerated with an added f projector that was set by agreement with VASP."], "caution": "Some of these results are doubtful; see the notes after them.", "values": {"sites": {"Pr1": {"Vzz_1e21_V_per_m2": null}, "Pr2": {"Vzz_1e21_V_per_m2": null}, "Cu": {"Vzz_1e21_V_per_m2": 5.34, "asymmetry": 0.16, "Vzz_axis": "along b", "isotope": "63Cu", "quadrupole_coupling_size_MHz": 28.4, "highest_NQR_line_MHz": 14.3}, "Cd": {"Vzz_1e21_V_per_m2": -7.87, "asymmetry": 0.69}}}, "structure": {"cell": {"a": 8.503, "b": 7.556, "c": 7.602, "beta": 106.26}, "sites": [["Pr", "4i", 0.1804, 0, 0.7346], ["Pr", "4i", 0.3121, 0, 0.2629], ["Cu", "8j", 0.1019, 0.2544, 0.4076], ["Cd", "4g", 0, 0.2586, 0]], "relaxed_in": "r²SCAN", "starting_structure": "a calculated one from the Materials Project"}, "ground_state": {"method": "r²SCAN", "program": "our DFT code", "energy_above_hull_meV_per_atom": 3, "magnetic_order_without_4f_moments": "none"}, "notes_on_the_results": {"notes": ["In 10²¹ V/m², Vzz comes out as +3.71 (asymmetry 0.43) at Pr1 and +3.91 (asymmetry 0.42) at Pr2. That isn't given as a value, since the 4f electrons are frozen as a round shell, which leaves out their own gradient.", "By Löwdin's projections, Cu's d orbitals hold 9.72 electrons, and dxy + dx²−y² − (dxz + dyz)/2 − dz² is 0.00, with z along the axis of Vzz. These counts move charge from anions to cations, so they compare only between sites with like neighbours, and to about 0.03 electron. A positive imbalance makes Vzz more positive, but uneven p orbitals, which aren't counted, often outweigh it.", "At Cd, a coarser mesh of k-points may change the gradient by up to a quarter, or by 0.04 × 10²¹ V/m² where it is small."]}, "run_times": {"this_property": ["Our DFT code, r²SCAN single point with electric field gradients, 2 runs (10 atoms): 38 s (847 k-points) and 60 s (1,728 k-points) on 16 vCPUs (AMD EPYC).", "Our DFT code, r²SCAN single point (10 atoms, 405 k-points): 26 s on 16 vCPUs (AMD EPYC).", "Together these used 33 vCPU-minutes."]}}